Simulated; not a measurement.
{"formula": "Sr6Y2Al4O15", "space_group": "C2", "property": "surface energy and band edges", "of": {"face": "(0 0 1)", "terminations": ["SrO, with Sr at 0.25 Å beneath it as cut", "Sr, with O at 0.15 Å beneath it as cut"]}, "method": {"name": "r²SCAN on a slab, with HSE06 for the band edges that are marked so", "program": "dft", "known_error": "In our tests on ten faces, ionisation energies were on average 0.4 eV off in HSE06 and 0.8 in r²SCAN, and up to 1.1 and 1.7 too low (MgO), and seven faces' affinities 0.3 and 0.4 eV off on average, and up to 0.9 and 1.2; the surface energy is untested."}, "notes": ["Those differ slightly, which adds to the error of any difference between the runs, and can by itself fail a check.", "The band edges are the crystal's own, and leave out the face's states in the gap, which either side may hold.", "The cut breaks 19.8 Sr–O (2.46 to 3.06 Å), 4.0 Y–O (2.32 Å) and 2.0 Al–O (1.76 Å) bonds per nm², for the two new faces together.", "The slab's two sides differ, so its energy and stress are their means, and any pair of numbers is in the order of the terminations.", "The slab is bare and stoichiometric. A learned potential (PET-OMat) chose its cut and starting positions, from which r²SCAN relaxed it, with its middle held. A reconstruction may have been missed.", "The remaining notes are on the crystal's structure and ground state.", "The gap in r²SCAN is typically 20 to 30% too narrow, by our tests."], "caution": "Some of these results are doubtful; see the notes after them.", "structure": {"cell": {"a": 17.579, "b": 5.732, "c": 7.698, "beta": 90.75}, "sites": [["Sr", "2a", 0, 0, 0], ["Sr", "2b", 0, 0.9354, 0.5], ["Sr", "4c", 0.1591, 0.5645, 0.9672], ["Sr", "4c", 0.1733, 0.5452, 0.5043], ["Y", "4c", 0.157, 0.0405, 0.2463], ["Al", "4c", 0.013, 0.5006, 0.2267], ["Al", "4c", 0.1907, 0.0522, 0.7561], ["O", "2a", 0, 0.5041, 0], ["O", "4c", 0.0432, 0.216, 0.272], ["O", "4c", 0.0706, 0.6139, 0.6918], ["O", "4c", 0.0883, 0.7041, 0.2589], ["O", "4c", 0.1371, 0.0327, 0.9482], ["O", "4c", 0.1591, 0.0401, 0.5372], ["O", "4c", 0.2399, 0.3199, 0.7668], ["O", "4c", 0.2394, 0.3292, 0.227]], "relaxed_in": "r²SCAN", "starting_structure": "a calculated one from the Materials Project", "slab": {"atoms": 81, "thickness_A": 23.1, "surface_cell": {"a": 5.73, "b": 9.25, "gamma": 71.9}}}, "values": {"mean_surface_energy_J_per_m2": 1.3, "ionisation_energy_eV": [4.38, 4.81], "electron_affinity_eV": [-0.44, -0.01], "ionisation_energy_hse06_eV": [5.06, 5.49], "electron_affinity_hse06_eV": [-0.67, -0.23], "filled_surface_states_above_valence_top_eV": 0.9, "empty_surface_states_below_conduction_bottom_eV": 1.24, "mean_tensile_surface_stress_averaged_over_directions_N_per_m": -0.6, "outer_atoms_move_out_from_slab_middle_A": [{"Sr": -0.07, "O": 0.15}, {"Sr": -0.23}]}, "ground_state": {"method": "r²SCAN", "program": "dft", "energy_above_hull_meV_per_atom": 0, "magnetic_order": "none"}, "notes_on_the_results": {"notes": ["The lowest of the face's empty states lies only 0.80 eV under the lower of the two vacuum levels. If it's on that side, it may reach well outside the face.", "Another cut of this face gives 1.27 J/m².", "Another cut of this face, which the learned potential puts about as low or lower, wasn't calculated to the end or failed a check."]}, "run_times": {"this_property": ["The learned potential PET-OMat, first guess at the structure, which DFT may not use (27 atoms): 13 s on 4 vCPUs (AMD EPYC).", "The learned potential PET-OMat, screening and relaxations of candidate slabs, 3 runs (at most 128 atoms): from 3.6 min (1 face) to 12 min (15 faces) on 16 vCPUs, summing to 21 min.", "r²SCAN single point, 28 runs: from 15 s (54 atoms, 6 k-points, cell with vacuum) to 11 min (162 atoms, 25 k-points, cell with vacuum) on 16 vCPUs (AMD EPYC), summing to 45 min.", "r²SCAN single point, 2 runs (27 atoms): 36 s (36 k-points) and 44 s (48 k-points) on 4 vCPUs (AMD EPYC).", "r²SCAN single point (81 atoms, 80 k-points, cell with vacuum): 19 min on 16 vCPUs (AMD EPYC).", "r²SCAN relaxation in a fixed cell, 12 runs (cell with vacuum): from 34 s (54 atoms, 6 k-points, 5 steps) to 3.2 min (162 atoms, 4 k-points, 7 steps) on 16 vCPUs (AMD EPYC), summing to 22 min.", "r²SCAN single point with band energies, 6 runs (cell with vacuum): from 2.1 min (81 atoms, 12 k-points, bands at 22 k-points) to 11 min (162 atoms, 8 k-points, bands at 18 k-points) on 16 vCPUs (AMD EPYC), summing to 28 min.", "r²SCAN single point with band energies, 2 runs (27 atoms, bands at 1 k-point): 17 s (15 k-points) and 25 s (30 k-points) on 4 vCPUs (AMD EPYC).", "HSE06 single point with band energies (27 atoms, 15 k-points, bands at 3 k-points): 45 s on 16 vCPUs (AMD EPYC).", "HSE06 single point, 3 runs (54 atoms, 6 k-points, cell with vacuum): 9.9 to 12 min each on 16 vCPUs (AMD EPYC), summing to 33 min.", "HSE06 single point, 2 runs (108 atoms, cell with vacuum): 69 min (4 k-points) and 81 min (3 k-points) on 32 vCPUs (AMD EPYC).", "Together these used 125 vCPU-hours.", "These runs were for 6 cuts of its faces together."]}}